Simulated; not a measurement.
{"material": "amorphous Si₀.₉Al₀.₁O₁.₁₉N₀.₅₁ on 4H-SiC", "family": "amorphous insulators on GaN and silicon carbide", "design": {"channel": "4H-SiC", "host": "Si", "guest": "Al", "share": 0.1, "nitrogen": 0.3}, "what": "one cell of amorphous Si₀.₉Al₀.₁O₁.₁₉N₀.₅₁", "formula": "Al5N23O53Si40", "method": "Quenched from the melt with the learned potential PET-MAD, which also gave the vibrations, and relaxed with its cell in r²SCAN (our DFT code). The gap with vibrations is from one snapshot, so its difference from the gap at rest is noisy. A gap is at Γ. It passes over one filled level for every 20 anions, and up to as many empty ones that are spread over fewer than ten atoms. The optical permittivity is from r²SCAN in VASP.", "check_against_measurements": {"summary": "Barriers for holes were compared with 18 photoemission values from three groups, mostly of simple oxides on GaN. A change of insulator within one group's values was 0.63 eV off, against 1.03 eV for predicting no change, but among the metal oxides alone it was hardly better than predicting no change. Barriers for electrons failed the same check (1.6 eV off, no better than no change), and oxynitrides, the interface's own dipole and the other properties are unchecked.", "properties": {"barrier for holes": {"bar": "missed, with an error in a change of 0.63 eV, where 0.5 was allowed and predicting no change gives 1.03", "least_change_taken_as_resolved": "0.65 eV"}}, "failed": {"barrier for electrons": "an error in a change of 1.63 eV, against a bar of 0.50 and 1.60 for predicting no change"}}, "known_limit": "Against 12 measured cases on GaN and SiC, ten of this method's conduction edges were within about 0.8 eV, as often high as low. MgO's was about 3 eV too low, and that of an oxide of Al and Ti 1.5 eV too high. So a change in the barrier for electrons between insulators was no better than predicting none.", "caveats": ["By our own rule, a cell is partly crystallised if its cations' strongest Bragg peak is over half a perfect crystal's. Glassy ones have 0.15 to 0.4 of it, and some lie between.", "The hybrid's gaps of these glasses can miss those of real films by about 2 eV either way. Silica's is 9.9 eV against a measured 8.9 (Afanas'ev and Stesmans, 2000), and MgO's barriers on GaN are 2.3 eV for holes and 0.1 for electrons, against a measured 1.2 and 2.8 (Supardan and colleagues, 2019)."], "quench_ps": 13.8, "partly_crystallised": false, "density_g_cm3": 2.336, "optical_permittivity_zz": 2.519, "gap_ev": {"r2scan": 3.988, "hse06": 4.958, "dielectric_dependent_pbe0": 7.061, "dielectric_dependent_pbe0_with_vibrations": 7.095}, "cations": {"Al": {"anions_around": 4.0, "median_bond_angstrom": 1.815}, "Si": {"anions_around": 4.0, "median_bond_angstrom": 1.648}}, "largest_force_left_ev_angstrom": 0.031, "structure_from_learned_potential": {"lattice_angstrom": [[12.022, 0.0, 0.0], [0.0, 12.022, 0.0], [0.0, 0.0, 12.022]], "sites_fractional": [["O", 0.2265, 0.7845, 0.0588], ["O", 0.1686, 0.638, 0.4317], ["O", 0.1042, 0.7379, 0.2569], ["O", 0.2301, 0.281, 0.2108], ["Si", 0.2171, 0.5604, 0.5292], ["O", 0.3264, 0.3868, 0.9053], ["Si", 0.1768, 0.5888, 0.7674], ["O", 0.8341, 0.9441, 0.4717], ["Al", 0.4628, 0.6534, 0.5014], ["N", 0.779, 0.8942, 0.8297], ["O", 0.3019, 0.6558, 0.2555], ["O", 0.369, 0.7969, 0.8448], ["Si", 0.9107, 0.2271, 0.8408], ["N", 0.1098, 0.2335, 0.5456], ["Si", 0.5193, 0.8298, 0.3812], ["O", 0.5113, 0.038, 0.5652], ["Si", 0.8942, 0.4975, 0.5586], ["Al", 0.2767, 0.813, 0.7298], ["Si", 0.1339, 0.2022, 0.6896], ["Si", 0.1421, 0.8277, 0.1516], ["Si", 0.8804, 0.9819, 0.8046], ["O", 0.5264, 0.2559, 0.8453], ["Si", 0.8969, 0.003, 0.3691], ["Si", 0.1076, 0.2451, 0.2537], ["O", 0.0134, 0.8254, 0.1122], ["Si", 0.2164, 0.9787, 0.6069], ["Si", 0.554, 0.3345, 0.7388], ["O", 0.5921, 0.5955, 0.5537], ["Al", 0.9482, 0.7411, 0.2192], ["O", 0.8892, 0.0254, 0.6709], ["O", 0.6319, 0.3765, 0.2659], ["Si", 0.486, 0.915, 0.6174], ["O", 0.5525, 0.4078, 0.4623], ["N", 0.1976, 0.082, 0.6925], ["O", 0.5676, 0.1978, 0.4232], ["O", 0.3553, 0.1019, 0.2552], ["Si", 0.8688, 0.6692, 0.655], ["Si", 0.605, 0.5564, 0.8666], ["N", 0.1529, 0.9958, 0.4795], ["N", 0.8652, 0.5266, 0.6931], ["O", 0.4155, 0.9089, 0.3442], ["O", 0.7279, 0.5065, 0.8551], ["Si", 0.4358, 0.65, 0.2429], ["Si", 0.0583, 0.8148, 0.7697], ["N", 0.4902, 0.6929, 0.3605], ["O", 0.4292, 0.9426, 0.1277], ["O", 0.3773, 0.212, 0.0633], ["N", 0.9168, 0.6355, 0.5216], ["O", 0.1312, 0.325, 0.9806], ["N", 0.7419, 0.7363, 0.6546], ["N", 0.4817, 0.7298, 0.1327], ["Si", 0.5498, 0.3147, 0.3596], ["Si", 0.4854, 0.6072, 0.059], ["N", 0.6647, 0.4039, 0.6663], ["O", 0.8036, 0.0081, 0.2705], ["O", 0.9798, 0.4265, 0.1268], ["N", 0.5372, 0.8031, 0.5268], ["O", 0.9887, 0.4088, 0.545], ["N", 0.1701, 0.7236, 0.8215], ["O", 0.7295, 0.698, 0.4225], ["Si", 0.3522, 0.2244, 0.1958], ["Si", 0.015, 0.3178, 0.0522], ["Si", 0.5242, 0.3984, 0.1804], ["N", 0.3783, 0.6016, 0.9647], ["Si", 0.8324, 0.6073, 0.4066], ["O", 0.0041, 0.9195, 0.8311], ["Al", 0.2804, 0.7208, 0.9448], ["O", 0.5402, 0.8502, 0.9607], ["O", 0.3444, 0.5953, 0.5483], ["N", 0.3426, 0.8986, 0.624], ["O", 0.9431, 0.111, 0.4412], ["N", 0.2141, 0.9276, 0.2316], ["N", 0.5092, 0.4647, 0.809], ["O", 0.538, 0.3656, 0.0521], ["O", 0.131, 0.4913, 0.8478], ["O", 0.8236, 0.3125, 0.7809], ["Si", 0.7291, 0.8955, 0.2432], ["Si", 0.089, 0.3558, 0.4746], ["Si", 0.6508, 0.4634, 0.5362], ["Si", 0.5288, 0.8572, 0.0933], ["O", 0.5281, 0.2446, 0.637], ["N", 0.7778, 0.4825, 0.4729], ["O", 0.634, 0.8838, 0.34], ["Si", 0.7764, 0.4348, 0.7518], ["Si", 0.1799, 0.6336, 0.2993], ["N", 0.5517, 0.8748, 0.738], ["Si", 0.1347, 0.9878, 0.3337], ["O", 0.2031, 0.3037, 0.755], ["O", 0.6503, 0.9008, 0.1335], ["Si", 0.385, 0.5063, 0.8602], ["O", 0.2004, 0.4323, 0.4933], ["N", 0.1219, 0.1294, 0.329], ["O", 0.9241, 0.2882, 0.9607], ["Si", 0.3552, 0.9696, 0.2366], ["Si", 0.0796, 0.1236, 0.4652], ["O", 0.7182, 0.1345, 0.5614], ["Si", 0.7929, 0.0203, 0.5772], ["O", 0.8717, 0.1019, 0.869], ["N", 0.0462, 0.3518, 0.3352], ["Si", 0.0052, 0.4725, 0.2533], ["O", 0.5645, 0.6773, 0.8171], ["O", 0.6013, 0.5804, 0.9989], ["O", 0.1456, 0.863, 0.6724], ["O", 0.3099, 0.5614, 0.7627], ["Si", 0.1905, 0.3694, 0.8708], ["O", 0.1291, 0.5274, 0.2391], ["O", 0.9636, 0.7326, 0.7254], ["O", 0.0063, 0.936, 0.3212], ["Si", 0.5825, 0.1532, 0.5511], ["N", 0.4716, 0.5295, 0.1782], ["Si", 0.6636, 0.7203, 0.5391], ["Al", 0.452, 0.2884, 0.9667], ["O", 0.0175, 0.2191, 0.7606], ["O", 0.1411, 0.5874, 0.6388], ["O", 0.0318, 0.2214, 0.1441], ["Si", 0.6989, 0.8616, 0.7267], ["O", 0.8167, 0.7947, 0.2387], ["N", 0.9164, 0.5868, 0.2897], ["N", 0.4439, 0.3098, 0.2632], ["O", 0.6956, 0.9393, 0.6167], ["Si", 0.5085, 0.7983, 0.8439]]}, "structure_after_r2scan": {"lattice_angstrom": [[11.913, 0.316, -0.017], [0.316, 11.932, -0.105], [-0.017, -0.105, 12.153]], "sites_fractional": [["O", 0.2221, 0.7805, 0.0587], ["O", 0.168, 0.6358, 0.4323], ["O", 0.1044, 0.7416, 0.2613], ["O", 0.2299, 0.2784, 0.2039], ["Si", 0.222, 0.5582, 0.528], ["O", 0.3329, 0.381, 0.9029], ["Si", 0.1791, 0.5846, 0.7654], ["O", 0.8358, 0.9534, 0.4742], ["Al", 0.4632, 0.6565, 0.4999], ["N", 0.7749, 0.9052, 0.8294], ["O", 0.3062, 0.6571, 0.2608], ["O", 0.3652, 0.7995, 0.8464], ["Si", 0.9131, 0.2311, 0.8429], ["N", 0.1175, 0.2326, 0.5437], ["Si", 0.5172, 0.8316, 0.3838], ["O", 0.4991, 0.0416, 0.5713], ["Si", 0.8969, 0.4951, 0.5571], ["Al", 0.2751, 0.8081, 0.7285], ["Si", 0.1331, 0.2015, 0.6882], ["Si", 0.1376, 0.8259, 0.1525], ["Si", 0.8784, 0.9865, 0.8059], ["O", 0.5411, 0.2528, 0.8422], ["Si", 0.8893, 0.0139, 0.3709], ["Si", 0.1101, 0.2439, 0.2511], ["O", 0.0075, 0.8217, 0.1148], ["Si", 0.2063, 0.9702, 0.6043], ["Si", 0.5598, 0.335, 0.7382], ["O", 0.5948, 0.5964, 0.5528], ["Al", 0.9471, 0.7426, 0.2237], ["O", 0.8826, 0.0292, 0.6742], ["O", 0.6354, 0.3603, 0.2663], ["Si", 0.4788, 0.9169, 0.6204], ["O", 0.5564, 0.4084, 0.4571], ["N", 0.1858, 0.073, 0.6921], ["O", 0.5536, 0.1943, 0.4253], ["O", 0.3547, 0.102, 0.2523], ["Si", 0.8682, 0.6661, 0.6571], ["Si", 0.6057, 0.5583, 0.8653], ["N", 0.1464, 0.9924, 0.4767], ["N", 0.8674, 0.5221, 0.6907], ["O", 0.4087, 0.908, 0.3416], ["O", 0.7321, 0.5127, 0.849], ["Si", 0.4416, 0.6501, 0.2441], ["Si", 0.0563, 0.8106, 0.7663], ["N", 0.4956, 0.6933, 0.3611], ["O", 0.4193, 0.9401, 0.1237], ["O", 0.3882, 0.2076, 0.0605], ["N", 0.9158, 0.634, 0.5248], ["O", 0.138, 0.3244, 0.9792], ["N", 0.7387, 0.7364, 0.6593], ["N", 0.4829, 0.7274, 0.1336], ["Si", 0.5477, 0.3103, 0.3582], ["Si", 0.4869, 0.6029, 0.0599], ["N", 0.6672, 0.4023, 0.6609], ["O", 0.7892, 0.018, 0.278], ["O", 0.9881, 0.432, 0.1275], ["N", 0.5341, 0.8059, 0.528], ["O", 0.0026, 0.4136, 0.5444], ["N", 0.1702, 0.7213, 0.82], ["O", 0.729, 0.7024, 0.4263], ["Si", 0.3563, 0.2224, 0.1903], ["Si", 0.0214, 0.3207, 0.0513], ["Si", 0.5298, 0.3907, 0.1791], ["N", 0.3784, 0.5979, 0.9657], ["Si", 0.8348, 0.6093, 0.4087], ["O", 0.0038, 0.9187, 0.8293], ["Al", 0.2794, 0.7205, 0.9432], ["O", 0.5405, 0.8477, 0.9628], ["O", 0.348, 0.5965, 0.5471], ["N", 0.3372, 0.8925, 0.624], ["O", 0.9379, 0.1231, 0.4384], ["N", 0.2091, 0.9269, 0.2291], ["N", 0.5152, 0.4629, 0.811], ["O", 0.5455, 0.3578, 0.0517], ["O", 0.1333, 0.489, 0.8438], ["O", 0.8164, 0.3104, 0.7851], ["Si", 0.7216, 0.9028, 0.2503], ["Si", 0.101, 0.3557, 0.4715], ["Si", 0.655, 0.4609, 0.532], ["Si", 0.5254, 0.8544, 0.094], ["O", 0.5169, 0.2548, 0.6357], ["N", 0.7823, 0.4815, 0.47], ["O", 0.6282, 0.8912, 0.3472], ["Si", 0.7776, 0.435, 0.7471], ["Si", 0.1839, 0.6346, 0.3016], ["N", 0.5467, 0.8806, 0.7412], ["Si", 0.1287, 0.9869, 0.3326], ["O", 0.2086, 0.2946, 0.756], ["O", 0.6422, 0.9016, 0.141], ["Si", 0.3879, 0.5006, 0.8625], ["O", 0.2132, 0.4283, 0.49], ["N", 0.1217, 0.1302, 0.3293], ["O", 0.9294, 0.2966, 0.9599], ["Si", 0.3486, 0.9692, 0.2341], ["Si", 0.0762, 0.1268, 0.4637], ["O", 0.7058, 0.1368, 0.5654], ["Si", 0.7858, 0.0223, 0.5816], ["O", 0.88, 0.1064, 0.8728], ["N", 0.0532, 0.3555, 0.3344], ["Si", 0.0131, 0.4765, 0.254], ["O", 0.5623, 0.6792, 0.8164], ["O", 0.6031, 0.577, 0.9969], ["O", 0.1402, 0.8532, 0.6661], ["O", 0.3136, 0.5542, 0.7628], ["Si", 0.1958, 0.365, 0.8696], ["O", 0.1366, 0.5291, 0.2387], ["O", 0.9618, 0.7281, 0.7284], ["O", 0.9989, 0.9439, 0.3173], ["Si", 0.5685, 0.1552, 0.5531], ["N", 0.4806, 0.527, 0.1784], ["Si", 0.6629, 0.7211, 0.5429], ["Al", 0.4649, 0.279, 0.9649], ["O", 0.0161, 0.2286, 0.7576], ["O", 0.1453, 0.5839, 0.6375], ["O", 0.0346, 0.2224, 0.1411], ["Si", 0.6961, 0.8665, 0.7289], ["O", 0.8152, 0.8017, 0.2472], ["N", 0.9203, 0.5917, 0.2929], ["N", 0.4446, 0.3087, 0.2585], ["O", 0.6924, 0.9391, 0.6169], ["Si", 0.5057, 0.803, 0.8445]]}, "run_times": ["r²SCAN and HSE06 on the channel's crystal in our DFT code (8 atoms): 8 s on 16 vCPUs (Intel Xeon).", "melt, quench and vibrations of the glass with PET-MAD, 6 runs (121 atoms): 1,968 to 2,342 s each on 4 vCPUs (AMD EPYC).", "r²SCAN relaxation of the glass in our DFT code, 6 runs (121 atoms): 79 to 375 s each on 16 vCPUs (AMD EPYC, Intel Xeon).", "levels of the glass in our DFT code, once with HSE06 and twice with dielectric-dependent PBE0, 6 runs (121 atoms): 205 to 461 s each on 16 vCPUs (AMD EPYC, Intel Xeon).", "melt and quench of the insulator on the channel with PET-MAD, 10 runs (289 atoms): 1,358 to 1,870 s each on 16 vCPUs (AMD EPYC).", "r²SCAN relaxation of the stack in our DFT code, 10 runs (385 atoms): 147 to 444 s each on 16 vCPUs (AMD EPYC, Intel Xeon)."]}